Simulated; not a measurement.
{"property": "adsorption energy", "adsorbate": "HF", "adsorbate_name": "hydrogen fluoride", "adsorbate_formula": "HF", "surface": "bare NiSi(010), in the setting Pnma, whose b is the shortest axis", "series": ["Adsorption of the hydrides of C, N, O and F on bare NiSi(010), in the setting Pnma, whose b is the shortest axis, changing the element", "Adsorption of the hydrogen halides on bare NiSi(010), in the setting Pnma, whose b is the shortest axis, changing the halogen", "Adsorption of fluorinating gases on bare NiSi(010), in the setting Pnma, whose b is the shortest axis, changing the gas", "Adsorption of HF on bare silicides and aluminides, changing the compound"], "definition": "The energy of the slab with one adsorbate, less those of the relaxed clean slab and the free adsorbate, so that a negative one means binding. It has no zero-point, thermal or spin–orbit term.", "method": "Plane-wave PAW DFT, with a dipole correction and Gaussian smearing of 0.2 eV, extrapolated to none. r²SCAN+rVV10 relaxed the slabs at a cutoff of 570 eV with a shifted 2×2 mesh, and their energies are single points with a shifted 3×3 mesh. rev-vdW-DF2 and vdW-DF2 each relaxed the lowest structure and its references again, with no search of its own (so a looser form may be lower in it) and with the slab scaled to its own lattice, at 510 eV (570 for vdW-DF2). The free adsorbate is in a box, at Γ with 0.01 eV of smearing. The DFT code's cutoffs are the middle of a smooth edge, and its single points have its search for lower electronic states. The slab's runs have no spin.", "slab": "The slab was cut from the bulk crystal, with 5 atomic layers. The lowest 2 are held at the bulk's places. Its cell has 40 Ni and 40 Si, and one adsorbate on one side, which is 0.89 per nm².", "search": "The learned potential PET-MAD with D3 and another learned potential proposed poses from 208 starts and 24 further moves. DFT took a few steps in 12 trials, and went on to relax 4. The search was for the whole molecule, and didn't look for its reactions, whose products may lie much lower. Starts were put in contact, so a barrier may lie between the gas and a structure here.", "known_errors": "This sort of face wasn't checked against measurements. On others r²SCAN+rVV10 mostly bound small adsorbates too strongly, with mean errors of 23% for atoms, radicals and CO on bare metals, 31% for other molecules there and 41% on bare conducting compounds. Against the RPA on its own structures, on Cu, Ru, Mo and TiN, r²SCAN+rVV10 bound molecules more strongly by 0.42 eV on average (44%, in 38 cases), and atoms and radicals by 0.45 eV (12%, in 17). rev-vdW-DF2 did so by 21% and 13%. In 70 random cases, two searches that were at least as thorough as this one differed by over 0.05 eV in five (by up to 1.2 eV, or about 50%), and in a sixth only one of them found a minimum with the molecule whole. So a lower structure is missed in a few per cent or more. In 25 cases, 1.3 to 2 times the area moved the energy by 0.02 eV on average (1%), and 0.19 at most. On ten metallic faces two more held layers moved CO's and O's energies by 0.06 eV on average (2%), and by 0.13 at most.", "notes": ["This five-layer slab takes a (1×2) distortion of up to 0.5 Å, which is calculated and not a measured one, and an adsorbate can change it.", "The energies here count from a higher, metastable form."], "adsorption_energy_eV": {"r²SCAN+rVV10": -0.36, "rev-vdW-DF2": -0.21, "vdW-DF2": -0.18}, "agreement": "The 3 functionals agree on the sign. They span 0.18 eV, or 50% of r²SCAN+rVV10's value.", "lower_product_from_another_start": {"about": "So in r²SCAN+rVV10 the whole adsorbate is at best metastable. The barrier to this wasn't calculated and may be high, and other products may lie lower.", "binding": "It is split into F (bonded to the surface's Si) and H (bonded to the surface's Si). Within the adsorbate 1 F–H bond opened.", "energy_from_the_same_zero_eV": {"r²SCAN+rVV10": -2.55, "rev-vdW-DF2": null, "vdW-DF2": -2.15}, "why_null": {"rev-vdW-DF2": "In that functional the slab distorted far from the adsorbate, so its energy isn't that of binding alone."}}, "in_r²SCAN+rVV10": {"geometry": {"about": "A bond here is a distance within 0.4 Å of the sum of two covalent radii, or 0.3 Å with H, and a partial one within about 0.7 Å.", "binding": "Its F is near enough to the surface's Ni for a long or partial bond.", "bonds_to_the_surface": {"adsorbate F to surface Ni": {"ang": [2.3], "bond_index_ICOBI": [0.07]}}, "height_of_its_lowest_F_over_the_outermost_Ni_and_Si_ang": 2.16, "its_most_changed_bonds_free_and_adsorbed_ang": {"F–H": [[0.921, 0.946]]}, "largest_move_in_the_slab_but_for_H_ang": {"Ni": 0.1}, "shortest_distance_to_its_periodic_images_ang": 9.28}, "parts_of_the_energy_eV": {"straining_the_slab": 0.02, "straining_the_adsorbate": 0.02, "joining_the_two_in_those_shapes": -0.4}, "rVV10's_term_within_the_whole_eV": -0.09, "bader_charges_e": {"net_on_the_adsorbate's_atoms": -0.07, "at_its_closest_bonds_before_and_after": {"adsorbate F": [-0.72, -0.76], "surface Ni": [-0.53, -0.36]}}, "dipole_of_the_free_adsorbate_debye": 1.79, "work_function_clean_and_covered_eV": [4.81, 4.85], "d_band_centre_of_the_clean_site_from_the_fermi_level_eV": {"Ni": -1.97}, "vibrations": {"about": "Harmonic and unscaled. The slab is fixed. Modes against the surface are rough, and those under 100 cm⁻¹ aren't listed.", "free_per_cm": [4092], "adsorbed_per_cm": [3527, 520, 317, 141, 109], "change_of_zero_point_energy_on_adsorption_eV": 0.04}, "other_relaxed_structures": [{"binding": "Its F is near enough to the surface's Ni for a long or partial bond.", "closest_bonds": ["adsorbate F to surface Ni, 2.35 Å"], "energy_from_the_same_zero_eV": -0.28}], "structure": {"about": "In Å, from the slab's nearest atom, with z along the outward normal.", "cell_ang": [[10.179, 0.0, 0.0], [0.0, 11.095, 0.0], [0.0, 0.0, 24.0]], "adsorbate": ["F -0.73 0.73 2.06", "H -1.64 0.69 1.78"], "nearest_atoms_of_the_slab": ["Ni 0.00 0.00 0.00", "Ni -2.51 -0.73 -0.17", "Si -3.37 1.45 -0.04", "Si -1.47 0.87 -1.52", "Si 1.72 1.44 -0.12", "Si -0.72 -2.24 -0.10", "Ni -5.08 0.02 -0.08", "Si -0.83 4.18 -0.06", "Ni 0.12 2.53 -1.47", "Ni -2.42 3.10 -1.46"]}}, "as_the_other_functionals_relaxed_it": {"rev-vdW-DF2": {"lattice_longer_by_percent": 0.9, "binding": "No atom of it is within bonding distance of the surface, and it has no ordinary hydrogen bond.", "distance_from_its_F_to_Ni_ang": 2.67, "clean_slab's_largest_move_from_r²SCAN+rVV10's_scaled_one_ang": 0.5}, "vdW-DF2": {"lattice_longer_by_percent": 4.0, "binding": "No atom of it is within bonding distance of the surface, and it has no ordinary hydrogen bond.", "distance_from_its_H_to_Ni_ang": 2.71, "clean_slab's_largest_move_from_r²SCAN+rVV10's_scaled_one_ang": 0.5}}, "orbital_levels_from_the_vacuum_eV": {"about": "An empty level within 1.2 eV of the vacuum is left out.", "r²SCAN+rVV10": {"free_adsorbate": {"highest_filled": -10.07}}}, "runs_below": "They are those on the slab with its adsorbate, and any that ran out of memory. The references' had like inputs, and are left out with their warnings. The first steps were stopped after six on purpose, which the DFT code can call a failure.", "run_times": ["relaxations with a learned potential, and not DFT (82 atoms): 20 s on one shared H100.", "search for poses with the learned potential PET-MAD-S 1.6.0 and D3 (82 atoms): 452 s on 16 vCPUs (AMD EPYC).", "r²SCAN+rVV10 first steps from several poses in the DFT code, 4 runs (82 atoms): 282 to 770 s each on 8 vCPUs (AMD EPYC, Intel Xeon).", "r²SCAN+rVV10 relaxation, 2 runs (82 atoms): 168 to 196 s each on 8 vCPUs (AMD EPYC).", "r²SCAN+rVV10 forces at displaced structures, for vibrations, in the DFT code (82 atoms): 552 s on 8 vCPUs (AMD EPYC).", "r²SCAN+rVV10 single point, 3 runs (82 atoms): 270 to 441 s each on 8 vCPUs (AMD EPYC).", "rev-vdW-DF2 relaxation, 2 runs (82 atoms): 143 to 160 s each on 8 vCPUs (AMD EPYC, Intel Xeon).", "rev-vdW-DF2 single point, 2 runs (82 atoms): 71 to 97 s each on 8 vCPUs (AMD EPYC).", "vdW-DF2 relaxation, 2 runs (82 atoms): 144 to 221 s each on 8 vCPUs (AMD EPYC).", "vdW-DF2 single point, 2 runs (82 atoms): 77 to 80 s each on 8 vCPUs (AMD EPYC)."]}